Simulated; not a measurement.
{"formula": "Y12Ni5Sn", "space_group": "Immm", "property": "electric field gradients and quadrupole couplings", "method": {"name": "r²SCAN", "program": "our DFT code", "known_error": "In our tests on 74 crystals, 83 quadrupole couplings of various elements lay typically 10% from the measured ones, and within 25% four times in five, though small ones can be far off."}, "notes": ["The gradients are for atoms at rest. Vzz is the tensor's principal value of largest size. A coupling is the size of eQVzz/h, for the isotope's tabulated quadrupole moment Q (Stone, IAEA, INDC(NDS)-0833, 2021). A site's number counts its element's sites in the structure's order.", "Spin–orbit coupling is left out, which can move the gradients at and beside Sn. In our tests it moved some heavy elements' by next to nothing, and Bi's in Bi₂Se₃ by over half."], "caution": "Some of these results are doubtful; see the notes after them.", "values": {"sites": {"Y1": {"Vzz_1e21_V_per_m2": 3.59, "asymmetry": 0.93}, "Y2": {"Vzz_1e21_V_per_m2": -0.39, "asymmetry": 0.84}, "Y3": {"Vzz_1e21_V_per_m2": -6.62, "asymmetry": 0.29}, "Ni1": {"Vzz_1e21_V_per_m2": -5.78, "asymmetry": 0.29, "Vzz_axis": "along a", "isotope": "61Ni", "quadrupole_coupling_size_MHz": 22.6, "highest_NQR_line_MHz": 11.5}, "Ni2": {"Vzz_1e21_V_per_m2": 8.71, "asymmetry": 0.62, "Vzz_axis": "along c", "isotope": "61Ni", "quadrupole_coupling_size_MHz": 34.1, "highest_NQR_line_MHz": 18.1}, "Ni3": {"Vzz_1e21_V_per_m2": 7.1, "asymmetry": 0.94, "Vzz_axis": "along a", "isotope": "61Ni", "quadrupole_coupling_size_MHz": 27.8, "highest_NQR_line_MHz": 15.8}, "Sn": {"Vzz_1e21_V_per_m2": 4.62, "asymmetry": 0.41}}}, "structure": {"cell": {"a": 9.389, "b": 9.658, "c": 9.89}, "sites": [["Y", "8l", 0, 0.1921, 0.2072], ["Y", "8m", 0.3059, 0, 0.3232], ["Y", "8n", 0.2979, 0.1815, 0], ["Ni", "2a", 0, 0, 0], ["Ni", "4g", 0, 0.3674, 0], ["Ni", "4j", 0.5, 0, 0.1239], ["Sn", "2c", 0.5, 0.5, 0]], "relaxed_in": "r²SCAN", "starting_structure": "a calculated one from the Alexandria database"}, "ground_state": {"method": "r²SCAN", "program": "our DFT code", "energy_above_hull_meV_per_atom": 0, "magnetic_order": "none"}, "notes_on_the_results": {"notes": ["By Löwdin's projections, Ni1's d orbitals hold 8.87 electrons, and dxy + dx²−y² − (dxz + dyz)/2 − dz² is −0.02, with z along the axis of Vzz; Ni2's d orbitals hold 8.88 electrons, and dxy + dx²−y² − (dxz + dyz)/2 − dz² is +0.03, with z along the axis of Vzz; Ni3's d orbitals hold 8.89 electrons, and dxy + dx²−y² − (dxz + dyz)/2 − dz² is +0.05, with z along the axis of Vzz. These counts move charge from anions to cations, so they compare only between sites with like neighbours, and to about 0.03 electron. A positive imbalance makes Vzz more positive, but uneven p orbitals, which aren't counted, often outweigh it.", "The gradient at Ni1, Ni2 and Ni3 is less sure than the known error says. In our repeats of gradients over 0.3 × 10²¹ V/m² that passed our other checks, our DFT code's and VASP's sizes differed by over a quarter at 17 of 48 sites of Ni and 12 of 44 of Ir, against 4% of all others.", "At Y1, Y2, Y3 and Sn, a coarser mesh of k-points may change the gradient by up to a quarter, or by 0.04 × 10²¹ V/m² where it is small.", "Where the asymmetry is near 1, Vzz's sign and axis say little."]}, "run_times": {"this_property": ["Our DFT code, r²SCAN single point with electric field gradients, 2 runs (18 atoms): 25 s (6×6×6 k-mesh) and 42 s (500 k-points) on 16 vCPUs (AMD EPYC).", "Our DFT code, r²SCAN single point (18 atoms, 6×6×6 k-mesh): 43 s on 16 vCPUs (AMD EPYC).", "Together these used 29 vCPU-minutes."]}}